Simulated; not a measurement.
{"formula": "MnNi6Ir2", "space_group": "P-1", "property": "relaxed structure and formation energy", "method": {"name": "r²SCAN", "program": "dft", "known_error": "On magnetic metals in our tests, it missed measured formation enthalpies by 0.08 eV per atom and volumes by 2% on average. Its competing phases and elements may have used any of our builds. Put on one zero, their energies agreed within 0.13 meV per atom in nine of ten, but about one magnetic run in fifty ended in another state."}, "notes": ["A learned potential took the relaxation's first steps, and DFT finished it. No distortion of lower symmetry was looked for, except any that an order of spins or orbitals brings, so the crystal may be unstable against one.", "The values with spin–orbit coupling rest on a further run, with no atom moved and the spins started along c. All the others leave it out.", "The hull is built from a list of measured and predicted phases of these elements, in the same method. Most of those were relaxed by a learned potential and then loosely by DFT, which in a few left the potential's cell as it was.", "In our tests the cohesive energies of 22 transition metals missed by 0.4 eV per atom on average, and a compound carries its elements' errors in proportion.", "The states at the Fermi level are averaged over about 0.1 eV.", "A label such as Ni1 counts that element's sites, in the structure's order.", "The formation energy is relative to antiferromagnetic δ-Mn (lower in r²SCAN than its usual form), ferromagnetic fcc Ni and fcc Ir.", "Our list of phases has no other structure of this formula, so none was compared.", "r²SCAN can give a metal moments that are too large, or that the real one lacks, and can choose the wrong order."], "caution": "Some of these results are doubtful; see the notes after them.", "structure": {"cell": {"a": 4.408, "b": 4.468, "c": 5.694, "alpha": 74.99, "beta": 82.88, "gamma": 80.4}, "sites": [["Mn", "1a", 0, 0, 0], ["Ni", "2i", 0.1124, 0.5545, 0.7639], ["Ni", "2i", 0.2227, 0.1131, 0.5506], ["Ni", "2i", 0.3287, 0.6649, 0.341], ["Ir", "2i", 0.4434, 0.2278, 0.1136]], "relaxed_in": "r²SCAN", "before_relaxation": {"source": "a calculated one from the Alexandria database", "space_group": "P-1", "cell": {"a": 4.421, "b": 4.504, "c": 5.704, "alpha": 74.92, "beta": 82.78, "gamma": 80.55}, "sites": [["Mn", "1a", 0, 0, 0], ["Ni", "2i", 0.11, 0.5508, 0.7691], ["Ni", "2i", 0.2233, 0.1106, 0.5522], ["Ni", "2i", 0.3292, 0.6672, 0.3389], ["Ir", "2i", 0.4446, 0.2254, 0.1133]]}}, "values": {"formation_energy_eV_per_atom": -0.059, "energy_above_hull_meV_per_atom": 51, "cohesive_energy_eV_per_atom": 5.1, "band_gap_eV": 0.0, "states_at_fermi_level_per_eV_per_atom": 0.99, "unenhanced_sommerfeld_coefficient_mJ_per_K2_per_mol_of_atoms": 2.33, "density_g_per_cm3": 12.35, "volume_Å3_per_atom": 11.82, "magnetic_order": "ferromagnetic", "kind_of_order_is_decided_in_this_method": true, "net_moment_μB_per_formula_unit": 8.56, "formation_energy_with_spin_orbit_eV_per_atom": -0.065, "band_gap_with_spin_orbit_eV": 0.0, "states_at_fermi_level_with_spin_orbit_per_eV_per_atom": 1.0, "dimensions_of_bonding": 3, "is_polar": false, "nearest_neighbours_Å": {"Ni–Ni": 2.43, "Ni–Ir": 2.51, "Mn–Ni": 2.56}, "neighbours": {"Mn": "8 Ni at 2.56 to 2.63 Å and 4 Ir at 2.57 Å [cuboctahedron]", "Ni1": "7 Ni at 2.43 to 2.70 Å, 3 Ir (1 at 2.56, 1 at 2.57 and 1 at 2.59 Å) and 2 Mn at 2.59 and 2.63 Å [cuboctahedron]", "Ni2": "9 Ni at 2.48 to 2.57 Å, 2 Ir at 2.51 and 2.57 Å and 1 Mn at 2.58 Å [cuboctahedron]", "Ni3": "8 Ni at 2.43 to 2.56 Å, 3 Ir (1 at 2.56 and 2 at 2.61 Å) and 1 Mn at 2.56 Å [cuboctahedron]", "Ir": "8 Ni at 2.51 to 2.61 Å, 2 Ir at 2.54 and 2.63 Å and 2 Mn at 2.57 Å [cuboctahedron]"}, "lowest_mixture_of_other_formulas": [{"formula": "Ni", "share_of_atoms": 0.556}, {"formula": "MnIr", "space_group": "P4/mmm", "share_of_atoms": 0.222, "formation_energy_eV_per_atom": -0.471, "structure_is_by_analogy": true}, {"formula": "NiIr", "space_group": "I4_1/amd", "share_of_atoms": 0.222, "formation_energy_eV_per_atom": -0.021, "structure_is_from": "Alexandria"}], "energy_above_that_mixture_meV_per_atom": 51}, "notes_on_the_results": {"notes": ["A non-collinear magnetic order, of which none was calculated, is likely to be lower."]}, "run_times": {"relaxation_and_ground_state": ["The learned potential PET-OMat, first guess at the structure, which DFT may not use (9 atoms): 9 s on 4 vCPUs (AMD EPYC).", "r²SCAN single point (9 atoms, 90 k-points, spin-polarised): 15 s on 4 vCPUs (AMD EPYC).", "r²SCAN single point, 14 runs (spin-polarised): from 11 s (9 atoms, 320 k-points, light settings) to 2.5 min (36 atoms, 252 k-points) on 16 vCPUs (AMD EPYC), summing to 9.2 min.", "r²SCAN relaxation, 4 runs (spin-polarised): from 41 s (18 atoms, 168 k-points, 5 steps) to 2.9 min (36 atoms, 98 k-points, 5 steps) on 16 vCPUs (AMD EPYC), summing to 5.2 min.", "r²SCAN single point, 2 runs (18 atoms, 160 k-points, spin-polarised, light settings): 74 s to 4.4 min each on 16 vCPUs (AMD EPYC).", "r²SCAN single point with band energies, 3 runs (9 atoms, 880 k-points, spin-polarised): from 49 s to 61 s (both of those: bands at 376 k-points) on 16 vCPUs (AMD EPYC), summing to 2.8 min.", "r²SCAN single point with density of states (9 atoms, 196 k-points, 1,568-point k-mesh for the density of states, spin-polarised): 29 s on 16 vCPUs (AMD EPYC).", "r²SCAN+SOC single point with density of states (9 atoms, 196 k-points, 1,568-point k-mesh for the density of states): 2.3 min on 16 vCPUs (AMD EPYC).", "Together these used 6.8 vCPU-hours."]}}